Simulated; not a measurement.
{"formula": "Ca13Y6F43", "space_group": "R3", "property": "orbital make-up of the electronic states", "method": {"name": "r²SCAN, with Löwdin's projections of the states", "program": "our DFT code", "known_error": "In our tests on 61 crystals, our DFT code and VASP agreed within 0.05 eV on a centre and 1 point on a share nine times in ten, but another choice of orbitals often changes a share by 10 to 60% of itself, and typically moves a centre by 0.1 eV, or by 0.3 for an early metal's d and 0.7 for a metal's p."}, "notes": ["Our DFT code projects the states on free atoms' orbitals, made orthogonal by Löwdin's method, and our own script averages over energy, so counts and shares are approximate.", "A shell's centre is the mean energy of the middle 80% of its filled states, over all its element's atoms, and its marks are the means around their 10% and 90% points. Its count includes its share of the bonds, so a formally empty shell has one too.", "What a shell has below the lowest energy that is counted, as in the 2s bands of N, O and F, is left out, so its count can be short.", "Energies are from the valence-band top, and states are counted down to −12 eV. A shell may have gaps between its marks, so its centre is a mean and needn't be a level. Weight in a distant band can pull a mark far out, and the centre too.", "The shares of the highest filled and the lowest empty state are means over any states that are degenerate with them. Those within 0.3 eV can differ, since a flatter band nearby can outweigh that state.", "The rest of the states lies in shells that aren't named, such as most elements' outer s, or in no orbital, as between the atoms. At the lowest empty state it is so large that the named shells are a poor description. Most metals' empty p shells aren't projected on, so their neighbours' counts and shares take in part of that weight.", "The empty d shell of Ca is projected on for the shares, and not for the counts.", "The d shells of Ca and Y are wide enough to take in part of the neighbours' states, so their weight in the filled states can be too high.", "The remaining notes are on the crystal's structure and ground state.", "r²SCAN can choose the wrong magnetic order, or give one to a crystal that really has none."], "caution": "The crystal's structure or ground state is in some doubt; see the notes after the results.", "structure": {"cell": {"a": 16.846, "c": 9.632}, "sites": [["Ca", "3a", 0, 0, 0], ["Ca", "9b", 0.0316, 0.7593, 0.3083], ["Ca", "9b", 0.0685, 0.5063, 0.6332], ["Ca", "9b", 0.093, 0.3931, 0.2991], ["Ca", "9b", 0.1728, 0.7688, 0.6323], ["Y", "9b", 0.0163, 0.8725, 0.6458], ["Y", "9b", 0.1431, 0.0161, 0.2882], ["F", "3a", 0, 0, 0.3826], ["F", "9b", 0.013, 0.9067, 0.1893], ["F", "9b", 0.0173, 0.8825, 0.8842], ["F", "9b", 0.0293, 0.7466, 0.5611], ["F", "9b", 0.0377, 0.7573, 0.0515], ["F", "9b", 0.0633, 0.5137, 0.3888], ["F", "9b", 0.0648, 0.5012, 0.8776], ["F", "9b", 0.085, 0.3814, 0.5439], ["F", "9b", 0.0853, 0.3869, 0.0384], ["F", "9b", 0.0869, 0.1921, 0.4554], ["F", "9b", 0.1299, 0.0153, 0.6994], ["F", "9b", 0.1518, 0.019, 0.0465], ["F", "9b", 0.1633, 0.7665, 0.3927], ["F", "9b", 0.1779, 0.7752, 0.8817], ["F", "9b", 0.1909, 0.1138, 0.4637]], "relaxed_in": "r²SCAN", "starting_structure": "a calculated one from the Materials Project"}, "values": {"filled_shells": {"Y 4d": {"electrons_per_atom": 1.0, "centre_eV": -8.55, "lower_mark_eV": -9.4, "upper_mark_eV": -3.8}, "F 2p": {"electrons_per_atom": 5.7, "centre_eV": -7.79, "lower_mark_eV": -9.0, "upper_mark_eV": -6.8}}, "shares_within_0.3_eV_of_the_valence_band_top_percent": {"Y 4d": 57, "F 2p": 9, "Ca 3d": 3, "the rest": 30}, "shares_within_0.3_eV_of_the_conduction_band_bottom_percent": {"Y 4d": 58, "F 2p": 7, "Ca 3d": 5, "the rest": 30}, "shares_of_the_highest_filled_state_percent": {"Y 4d": 59, "F 2p": 10, "Ca 3d": 3, "the rest": 28}, "shares_of_the_lowest_empty_state_percent": {"Y 4d": 48, "F 2p": 5, "Ca 3d": 3, "the rest": 44}, "other_spins_edge_below_the_valence_band_top_eV": 6.31, "other_spins_edge_above_the_conduction_band_bottom_eV": 0.78, "top_and_bottom_have_opposite_spins": true}, "ground_state": {"method": "r²SCAN", "program": "our DFT code", "energy_above_hull_meV_per_atom": 20, "magnetic_order": "ferromagnetic", "kind_of_order_is_decided_in_this_method": false}, "notes_on_the_results": {"notes": ["The remaining notes are on the crystal's structure and ground state.", "The magnetic order is undecided, since no order with opposed spins was tried.", "Where a spin is spread over several atoms, as here, the gap in r²SCAN was typically about half of HSE06's in our tests."]}, "run_times": {"this_property": ["Our DFT code, r²SCAN single point with density of states, 2 runs (62 atoms, 3×3×3 k-mesh, 7×7×7 k-mesh for the density of states, spin-polarised): 22 to 25 min each on 16 vCPUs (Intel Xeon).", "Of these, the runs added for the analysis of the shells (methods run: r²SCAN) used 5.7 vCPU-hours.", "Of these, the runs added for the analysis of the band edges (methods run: r²SCAN) used 6.6 vCPU-hours.", "A calculation may also rest on runs that weren't added for it."]}}